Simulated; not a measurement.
{"formula": "BiHgI", "space_group": "C2/m", "property": "relaxed structure and formation energy", "method": {"name": "r²SCAN+rVV10", "program": "our DFT code", "known_error": "On crystals of molecules or chains in our tests, it missed measured formation enthalpies by 0.07 eV per atom and volumes by 3% on average. Its competing phases and elements may have used any of our builds. Put on one zero, their energies agreed within 0.13 meV per atom in nine of ten, but about one magnetic run in fifty ended in another state."}, "notes": ["A learned potential took the relaxation's first steps, and DFT finished it. No distortion of lower symmetry was looked for, except any that an order of spins or orbitals brings, so the crystal may be unstable against one.", "The hull is built from a list of measured and predicted phases of these elements, in the same method. Most of those were relaxed by a learned potential and then loosely by DFT, which in a few left the potential's cell as it was.", "Without spin–orbit coupling, which lowers free atoms of Tl, Pb, Bi and Po, the cohesive energy is too high.", "Our list of phases has no other structure of this formula, so none was compared.", "Without spin–orbit coupling, the gap in r²SCAN+rVV10 of a compound of Pb, Bi or Po can be far wider than the real one, as it is in PbTe and Bi₂Te₃.", "With spin–orbit coupling a gap in r²SCAN+rVV10 is usually too narrow, so it needn't be nearer the real one than the gap without."], "caution": "Some of these results are doubtful; see the notes after them.", "values": {"formation_energy_eV_per_atom": -0.206, "energy_above_hull_meV_per_atom": 22, "cohesive_energy_eV_per_atom": 1.79, "band_gap_eV": 0.56, "gap_is_direct": false, "least_direct_gap_eV": 0.66, "density_g_per_cm3": 8.29, "volume_Å3_per_atom": 35.8, "magnetic_order": "none", "formation_energy_with_spin_orbit_eV_per_atom": -0.189, "band_gap_with_spin_orbit_eV": 0.0, "states_at_fermi_level_with_spin_orbit_per_eV_per_atom": null, "dimensions_of_bonding": 1, "is_polar": false, "nearest_neighbours_Å": {"Bi–Hg": 2.79, "Hg–I": 2.99}, "neighbours": {"Bi": "1 Hg at 2.79 Å and 2 Bi at 3.04 Å", "Hg": "1 Bi at 2.79 Å, 3 I (2 at 2.99 and 1 at 3.45 Å) and 1 Hg at 3.31 Å", "I": "3 Hg (2 at 2.99 and 1 at 3.45 Å, the nearest two 93° apart)"}, "lowest_mixture_of_other_formulas": [{"formula": "BiI3", "space_group": "R-3", "share_of_atoms": 0.444, "formation_energy_eV_per_atom": -0.513, "structure_is_from": "the Materials Project"}, {"formula": "Hg", "share_of_atoms": 0.333}, {"formula": "Bi", "share_of_atoms": 0.222}], "energy_above_that_mixture_meV_per_atom": 22}, "structure": {"cell": {"a": 14.064, "b": 4.317, "c": 8.028, "beta": 118.18}, "sites": [["Bi", "4i", 0.1659, 0, 0.46], ["Hg", "4i", 0.133, 0, 0.0895], ["I", "4i", 0.4001, 0, 0.1897]], "relaxed_in": "r²SCAN+rVV10", "before_relaxation": {"source": "a calculated one from the Alexandria database", "space_group": "C2/m", "cell": {"a": 14.962, "b": 4.375, "c": 8.229, "beta": 118.24}, "sites": [["Bi", "4i", 0.1697, 0, 0.4556], ["Hg", "4i", 0.1412, 0, 0.0903], ["I", "4i", 0.4004, 0, 0.1892]]}}, "notes_on_the_results": {"notes": ["The values with spin–orbit coupling rest on a further run, with no atom moved. All the others leave it out. In our tests on six compounds, our DFT code and VASP differed by 0.01 eV per atom on average in the coupling's effect on the formation energy. Its states at the Fermi level have no value with spin–orbit coupling, since the mesh of k-points doesn't resolve so few.", "With a gap as narrow as this crystal's, r²SCAN+rVV10 can put the wrong valley lowest, as it does in Ge.", "Through its 3 I, Hg shares edges with 2 Hg, and corners with 2 Hg (Hg–I–Hg 93°). That count leaves out Bi.", "The strongest bonds, judged by their lengths, form chains, and the shortest contact between those is Hg–Hg at 3.31 Å.", "The formation energy is relative to rhombohedral Bi, solid Hg and solid I₂.", "No moments survive from a start with parallel spins.", "The band gap is indirect, from the zone-boundary point k = (0, 0, 0.5) to the zone-boundary point k = (1, 0, 0). The least direct gap lies at the zone-boundary point k = (1, 0, 0). Here k is in the reciprocal axes of the conventional cell.", "With spin–orbit coupling it has no gap, as the valence and conduction bands touch."]}, "run_times": {"relaxation_and_ground_state": ["The learned potential PET-MAD, first guess at the structure, which DFT may not use (6 atoms): 12 s on 4 vCPUs (Intel Xeon).", "Our DFT code, r²SCAN+rVV10 single point, 3 runs (6 atoms): from 7 s (60 k-points) to 26 s (288 k-points) on 4 vCPUs (Intel Xeon), summing to 47 s.", "Our DFT code, r²SCAN+rVV10 relaxation, 2 runs (6 atoms): 16 s (200 k-points, 6 steps) and 17 s (96 k-points, 10 steps) on 16 vCPUs (Intel Xeon).", "Our DFT code, r²SCAN+rVV10 single point with band energies (6 atoms, 108 k-points, bands at 178 k-points): 26 s on 16 vCPUs (Intel Xeon).", "Our DFT code, r²SCAN+rVV10 single point with band energies (6 atoms, 108 k-points, bands at 44 k-points): 15 s on 4 vCPUs (Intel Xeon).", "Our DFT code, r²SCAN+rVV10+SOC single point with band energies (6 atoms, 60 k-points, bands at 10 k-points): 14 s on 16 vCPUs (Intel Xeon).", "Our DFT code, r²SCAN+rVV10+SOC single point with density of states (6 atoms, 108 k-points, 864-point k-mesh for the density of states): 38 s on 16 vCPUs (Intel Xeon).", "Together these used 35 vCPU-minutes."]}}